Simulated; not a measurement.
{"formula": "CaLaCuSe3", "space_group": "Cmcm", "property": "electric field gradients and quadrupole couplings", "method": {"name": "r²SCAN+rVV10", "program": "dft", "known_error": "In our tests on 74 crystals, 83 quadrupole couplings of various elements lay typically 10% from the measured ones, and within 25% four times in five, though small ones can be far off."}, "notes": ["The gradients are for atoms at rest. Vzz is the tensor's principal value of largest size. A coupling is the size of eQVzz/h, for the isotope's tabulated quadrupole moment Q (Stone, IAEA, INDC(NDS)-0833, 2021). A site's number counts its element's sites in the structure's order.", "The remaining notes are on the crystal's structure and ground state.", "r²SCAN+rVV10 puts Cu's and Ag's filled d levels too high, so such a compound's gap is typically 0.6 to 1.1 eV too narrow, and can close."], "caution": "Some of these results are doubtful; see the notes after them.", "structure": {"cell": {"a": 4.082, "b": 13.043, "c": 11.192}, "sites": [["Ca", "4c", 0, 0.2453, 0.25], ["La", "4a", 0, 0, 0], ["Cu", "4c", 0, 0.5266, 0.25], ["Se", "4c", 0, 0.9143, 0.25], ["Se", "8f", 0, 0.3516, 0.5847]], "relaxed_in": "r²SCAN+rVV10", "starting_structure": "a calculated one from the Alexandria database"}, "values": {"sites": {"Ca": {"Vzz_1e21_V_per_m2": -1.72, "asymmetry": 0.27, "isotope": "43Ca", "quadrupole_coupling_size_MHz": 1.7, "highest_NQR_line_MHz": 0.361}, "La": {"Vzz_1e21_V_per_m2": 3.55, "asymmetry": 0.54, "isotope": "139La", "quadrupole_coupling_size_MHz": 17.7, "highest_NQR_line_MHz": 3.67}, "Cu": {"Vzz_1e21_V_per_m2": -0.93, "asymmetry": 0.73, "Vzz_axis": "along c", "isotope": "63Cu", "quadrupole_coupling_size_MHz": 4.97, "highest_NQR_line_MHz": 2.7}, "Se1": {"Vzz_1e21_V_per_m2": 10.5, "asymmetry": 0.98}, "Se2": {"Vzz_1e21_V_per_m2": 10.7, "asymmetry": 0.11}}}, "ground_state": {"method": "r²SCAN+rVV10", "program": "dft", "energy_above_hull_meV_per_atom": 53, "magnetic_order": "none"}, "notes_on_the_results": {"notes": ["By Löwdin's projections, Cu's d orbitals hold 9.79 electrons, and dxy + dx²−y² − (dxz + dyz)/2 − dz² is +0.02, with z along the axis of Vzz. These counts move charge from anions to cations, so they compare only between sites with like neighbours, and to about 0.03 electron. A positive imbalance makes Vzz more positive, but uneven p orbitals, which aren't counted, often outweigh it.", "Where the asymmetry is near 1, Vzz's sign and axis say little."]}, "run_times": {"this_property": ["r²SCAN+rVV10 single point with electric field gradients (12 atoms, 162 k-points): 33 s on 4 vCPUs (AMD EPYC).", "r²SCAN+rVV10 single point (12 atoms, 162 k-points): 53 s on 4 vCPUs (AMD EPYC).", "Together these used 5.7 vCPU-minutes."]}}